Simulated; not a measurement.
{"formula": "Cr3Ge", "space_group": "Pm-3n", "property": "dilute substitutional solute", "of": {"solute": "As"}, "method": {"name": "r²SCAN supercell, relaxed in a fixed cell and corrected for its strain", "program": "our DFT code", "known_error": "In pure non-magnetic metals, plain r²SCAN missed 22 measured heats of solution by 0.13 eV on average and up to 0.5, 32 changes of volume by 0.6 Å³ and up to 3.8, with transition metals' the worst, and 18 bindings with a vacancy by 0.07 eV and up to 0.2, and all three heats at saturation were 0.3 to 0.7 eV too high; no compound was checked; no magnet was checked in this functional."}, "notes": ["One atom of As took the place of one of Ge or Cr in an antiferromagnetic supercell of 64 atoms that repeats every 9.4 Å, and the atoms were relaxed in the fixed cell. Each of two unlike sites was calculated.", "The remaining notes are on the crystal's structure and ground state.", "r²SCAN puts the magnetic metals Cr, Fe and Co too low in energy beside many of their compounds, so one that has been made can seem unstable, most of all where that element is among its competing phases.", "r²SCAN can give a metal moments that are too large, or that the real one lacks, and can choose the wrong order."], "caution": "The crystal's structure or ground state is in some doubt; see the notes after the results.", "values": {"replaces": "Ge", "heat_of_solution_from_its_element_eV": 0.12, "chemical_potential_of_the_replaced_atom_for_that_heat_from_its_element_eV": -0.03, "heat_of_solution_at_saturation_eV": 0.93, "change_of_volume_Å3_per_solute_atom": -1.1}, "structure": {"cell": {"a": 4.676}, "sites": [["Cr", "6c", 0.25, 0, 0.5], ["Ge", "2a", 0, 0, 0]], "relaxed_in": "r²SCAN", "starting_structure": "a calculated one from the Materials Project"}, "ground_state": {"method": "r²SCAN", "program": "our DFT code", "energy_above_hull_meV_per_atom": 37, "magnetic_order": "antiferromagnetic"}, "repeats": [{"of": "a solute", "report": ["As as a solute, by VASP in r²SCAN, with the atoms where our DFT code left them, and our DFT code's values in brackets: its heat of solution is 0.10 eV (0.12), its heat at saturation is 0.90 eV (0.93) and it changes the volume by −1.7 Å³ (−1.1).", "Only the sites that gave those values were repeated. The repeat keeps the first calculation's atoms and supercell, so it doesn't show whether a lower form was missed, or test the supercell's size. It takes the first calculation's corrections for finer k-points and for the cell's swelling, its bulk modulus, and its chemical potentials as counted from the elements."], "run_times": {"this_calculation": ["Our DFT code, r²SCAN single point (8 atoms, 6×6×6 k-mesh, spin-polarised): 12 s on 4 vCPUs (AMD EPYC)."]}}], "notes_on_the_results": {"notes": ["Its heat of solution on Ge is 0.12 eV, counted from black As (space group Cmce, not its usual form). By these energies the host lies above a mixture of other phases, and so can't grow in equilibrium. The conditions that those would set stand in for its growth, with a chemical potential, counted from the element at 0 K, of −0.03 eV for Ge. The heat would be 1.29 eV on Cr. At saturation the heat on Ge is 0.93 eV, with chemical potentials, counted from the elements at 0 K, of −0.81 eV for As and −0.03 eV for Ge, in equilibrium with elemental Cr, solid Cr₅Ge₃ from the Materials Project and solid CrAs from the Materials Project. The higher the heat at saturation, the less dissolves. The host lies 37 meV per atom above its competing phases of other formulas, and is taken as level with them for the chemical potentials, which is a convention: setting them by the host and some of those phases could move a heat by many times that much.", "With the As on Ge, relaxing moves the nearest atoms: 12 Cr by under 0.01 Å. The As stays on the site, and as nearest neighbours has 12 Cr at 2.60 to 2.63 Å. By the cell's stress and the host's bulk modulus, each atom of As would shrink the crystal by 1.1 Å³, or 8% of a mean atom's volume. The As has next to no moment.", "On Cr the As would change the volume by +18.4 Å³, and has 6 Cr at 2.35 to 2.79 Å and 4 Ge at 2.62 to 2.86 Å.", "No site between the atoms was calculated. Each cell was relaxed again after the As had been pushed 0.3 Å off its place, so that no symmetry could hold it. That gained no more than 0.02 eV. A lower form may still have been missed. Zero-point motion and the entropy of vibrations are left out.", "The remaining notes are on the crystal's structure and ground state.", "In its magnetic order, a distortion strains the crystal by up to 0.8% and shifts atoms by up to 0.01 Å, which is averaged out in the structure that is given."]}, "run_times": {"this_property": ["Our DFT code, r²SCAN single point (8 atoms, 1,568 k-points, spin-polarised): 25 s on 16 vCPUs (AMD EPYC).", "Our DFT code, r²SCAN single point, 4 runs (spin-polarised): from 20 s (8 atoms, 1,568 k-points) to 7.2 min (64 atoms, 196 k-points) on 16 vCPUs (AMD EPYC), summing to 12 min.", "Our DFT code, r²SCAN relaxation in a fixed cell, 6 runs (64 atoms, 3×3×3 k-mesh, spin-polarised): from 69 s (3 steps) to 5.2 min (7 steps) on 16 vCPUs (AMD EPYC), summing to 19 min.", "Its runs, timed or not, include those on the perfect crystal, but not any shared ones behind its elements' energies and its competing phases."]}}